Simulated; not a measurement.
{"formula": "CuMnO2", "space_group": "C2/m", "property": "the elastic constants, and the bulk, shear and Young's moduli", "method": {"name": "small strains, starting from the crystal as relaxed in r²SCAN+D3", "program": "our DFT code", "run_in": "r²SCAN+D3", "as_run": ["Our DFT code strained the relaxed crystal, in r²SCAN+D3."], "by_quantity": ["bulk modulus: r²SCAN+D3, Hill's mean"], "in_general": "The cell is strained slightly along each independent direction, its atoms are relaxed, and the elastic constants are read from the stresses, in the ground state's own method and magnetic order. The moduli are Hill's means for a dense polycrystal at 0 K. They say how a perfect crystal gives at first, and nothing of when it yields or breaks. Our DFT code, VASP or ABINIT gives the forces and stresses, and our own scripts fit the constants to them. Outside our DFT code they also relax the atoms, and they correct VASP's stress for its cutoff."}, "notes": ["Our DFT code strained the relaxed crystal, in r²SCAN+D3."], "caution": "Some of these results are doubtful; see the notes after them.", "values": {"bulk_modulus_in_GPa": 134, "shear_modulus_in_GPa": 45, "Young's_modulus_in_GPa": 122}, "structure": {"cell": {"a": 5.546, "b": 2.863, "c": 5.864, "beta": 103.72}, "sites": [["Cu", "2a", 0, 0, 0], ["Mn", "2d", 0, 0.5, 0.5], ["O", "4i", 0.0934, 0, 0.3196]], "relaxed_in": "r²SCAN+D3", "starting_structure": "a calculated one from the Materials Project"}, "notes_on_the_results": {"notes": ["Elastic constants in GPa (atoms relaxed under strains of about 1%, x along a and y in the plane of a and b, averaged over magnetic domains): C₁₁ = 138, C₁₂ = 61.9, C₁₃ = 97.1, C₂₂ = 269, C₂₃ = 117, C₃₃ = 411, C₄₄ = 28.9, C₅₅ = 18.6, C₆₆ = 44.4, C₁₅ = 1.3, C₂₅ = 0.1, C₃₅ = 4.1, C₄₆ = −2.9.", "A polycrystal, by Hill's mean: bulk modulus 134 GPa, shear modulus 45.2 GPa, Young's modulus 122 GPa, Poisson's ratio 0.35. The crystal is so anisotropic that the mean is only a rough guide, since Reuss's and Voigt's bounds put the shear modulus between 36.0 and 54.5 GPa."]}, "run_times": {"this_calculation": ["Our DFT code, r²SCAN+D3 relaxation in a fixed cell for the elastic constants, 13 runs (8 atoms, 637 k-points, spin-polarised): from 16 s (1 step) to 71 s (3 steps) on 16 vCPUs, summing to 8.6 min."]}}